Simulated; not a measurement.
{"formula": "BiIn2GaS6", "space_group": "P2_1/m", "property": "point defect", "of": {"defect": "F on S's site", "site": ["S", "2e", 0.4584, 0.25, 0.7336]}, "method": {"name": "r²SCAN+rVV10 supercell at one k-point, searched from several starting structures in PBEsol, corrected for its size, and set against HSE06's band edges", "program": "VASP 6.6.1, with our DFT code for the band edges and the permittivity, and pydefect 0.10.1 for the correction", "known_error": "Twenty donors' levels were 0.15 eV from measured ones on average, but the seven deeper than 0.1 eV were 0.4 off and the worst 1.4; formation energies were 0.5 eV off for Schottky and Frenkel pairs, nearly all in halides, and a like calculation of neutral oxygen vacancies was 0.8 eV off."}, "notes": ["Only the nearest neighbours are listed, so longer bonds may be left out. In such a compound of Bi, HSE06's gap may be too wide as well as too narrow, and the levels' depths err with it. The edges' error also passes into the formation energies of charged states, and of those with a shallow or localised carrier.", "The remaining notes are on the crystal's structure and ground state.", "Without spin–orbit coupling, the gap in r²SCAN+rVV10 of a compound of Pb, Bi or Po can be far wider than the real one, as it is in PbTe and Bi₂Te₃.", "With spin–orbit coupling a gap in r²SCAN+rVV10 is usually too narrow, so it needn't be nearer the real one than the gap without."], "caution": "Some of these results are doubtful; see the notes after them.", "structure": {"cell": {"a": 11.186, "b": 3.8, "c": 12.283, "beta": 116.81}, "sites": [["Bi", "2e", 0.0936, 0.25, 0.388], ["In", "2e", 0.2401, 0.25, 0.7764], ["In", "2e", 0.4498, 0.25, 0.3563], ["Ga", "2e", 0.6666, 0.25, 0.9058], ["S", "2e", 0.0109, 0.25, 0.7803], ["S", "2e", 0.2381, 0.25, 0.1309], ["S", "2e", 0.4584, 0.25, 0.7336], ["S", "2e", 0.6418, 0.25, 0.0769], ["S", "2e", 0.656, 0.25, 0.5688], ["S", "2e", 0.8593, 0.25, 0.396]], "relaxed_in": "r²SCAN+rVV10", "starting_structure": "a calculated one from the Materials Project"}, "values": {"host_band_gap_eV": 2.72, "stable_charges": [1, -1], "further_charges_may_be_stable": true, "transition_levels": [{"charges": "+1/-1", "above_valence_band_eV": 2.45, "below_conduction_band_eV": 0.27}], "formation_energy_with_fermi_level_at_valence_band_top_eV": {"+1": -0.98, "-1": 3.92}, "formation_energy_with_fermi_level_in_mid_gap_eV": 0.38, "growth_for_these_energies": {"favours_the_defect": "most", "chemical_potentials_from_elements_at_0_K_eV": {"F": -3.61, "S": -0.78}, "in_equilibrium_with": ["solid GaF₃ from the Materials Project", "solid In₂S₃ from the Materials Project", "solid BiGa₂S₄ from the Materials Project", "solid Bi₃In₄S₁₀ from the Materials Project"]}}, "ground_state": {"method": "r²SCAN+rVV10", "program": "our DFT code", "energy_above_hull_meV_per_atom": 0, "magnetic_order": "none"}, "notes_on_the_results": {"notes": ["Charges from +1 to −1 were calculated, in a supercell of 60 atoms whose images lie 11.2 Å apart. There, at one mean-value k-point, away from Γ, VASP relaxed 13 defect structures with PBEsol, and then, with r²SCAN+rVV10, the best at each charge that the defect held. A relaxation stops, often at its first step in the second functional, once it is predicted to gain under 4 meV more in the first or 8 meV in the second, and that gain is counted. One that runs out of steps may have up to 50 meV left. The size correction (after Kumagai and Oba) uses a static permittivity of 13 to 25 by axis. Of three sites it is on the one that is lowest at a charge of +1, by 0.00 and 0.05 eV in PBEsol. Its other charges were started only there, and on another site its levels may differ. Of the six sites that S has, only three were calculated.", "Aligned by the mean electrostatic potential, HSE06's valence-band top lies 0.33 eV below r²SCAN+rVV10's, and its conduction-band bottom 0.17 eV above r²SCAN+rVV10's, whose gap is 2.22 eV with the supercell's settings. These values leave out spin–orbit coupling, which narrows the ground state's gap by 0.31 eV. Unless it is said below, a deep level stays put while those edges move, so its depth changes by that edge's shift.", "The level (+1/−1) takes more than one electron at once, but there the charge 0 lies 0.10 eV higher with its electron self-trapped (and its self-interaction taken out), so near that a negative U isn't shown.", "At a charge of +1, it has 1 Ga at 1.96 Å and 2 In at 2.54 Å, where S had 1 Ga at 2.34 Å and 3 In at 2.63 to 2.72 Å (of which 1 In is now 3.42 Å away), and lies 0.5 Å off the site. At a charge of −1, it has 3 In at 2.28 to 2.79 Å, where S had 1 Ga at 2.34 Å and 3 In at 2.63 to 2.72 Å (of which 1 Ga is now 3.11 Å away), and lies 0.8 Å off the site, and one S atom has moved 0.8 Å away from the defect's site.", "The following capture's numbers are only for information, and aren't settled, since one of its two states is never stable. At a charge of 0 the defect can capture a hole from the valence-band top, which frees 2.55 eV. The atoms then move, by 3.6 amu^½ Å in mass-weighted distance, and give 0.65 eV to phonons, so the emission peaks at 1.90 eV. Of that relaxation, 0.14 eV is the correction for the cell's size, mostly for the ions' polarisation beyond it. The motion and its forces are only those within the cell. By the forces that set off that motion, the phonons' mean energy is 28 meV, and so the Huang–Rhys factor is 23. That makes the band 0.32 eV wide at half its height in the cold, and 0.45 eV at 300 K. The two states' parabolas cross 1.4 eV up, which is the classical barrier to capture without light. Any error in HSE06's gap passes into these energies. This capture is at the level (+1/0), 2.55 eV above the valence-band top and 0.17 eV below the conduction-band bottom. That isn't among the levels above, since the state at a charge of 0 misses being stable by 0.10 eV where it comes nearest. In that state the electron traps itself. 41% of its orbital is on one In, with 32% in all on four S nearby. The In's 5 bonds to S, of 2.57 to 2.65 Å, lengthen by between 0.09 and 0.18 Å.", "With the Fermi level at the valence-band top, the formation energy is 1.57 eV at a charge of 0. By these runs that charge is never stable.", "F₂ is taken as no richer than at 1000 K and 1 bar, and all else is at 0 K. With the Fermi level less than 0.98 eV above the valence-band top its energy is below zero, so it would form until it had pushed the Fermi level back."]}, "run_times": {"this_property": ["Our DFT code, r²SCAN single point, 2 runs (20 atoms): 8 s (24 k-points) and 22 s (84 k-points) on 4 vCPUs (AMD EPYC 9R45).", "Our DFT code, r²SCAN single point with band energies, 5 runs (20 atoms): from 17 s (24 k-points, bands at 45 k-points) to 27 s (24 k-points, bands at 57 k-points) on 4 vCPUs, summing to 1.8 min.", "Our DFT code, HSE06 single point with band energies (20 atoms, 20 k-points, bands at 5 k-points): 2.4 min on 32 vCPUs (AMD EPYC).", "Our DFT code, r²SCAN DFPT Γ-point phonons, permittivity and Born charges with their ground state (20 atoms, 40 k-points, further k-points of its own for the field's response): 2.2 min on 16 vCPUs (Intel Xeon).", "pydefect, finite-size charge corrections, 18 runs: 2 to 4 s each on 4 vCPUs, summing to 40 s.", "Its runs, timed or not, include those on the perfect crystal, and any on an element, but not those behind its hull of competing phases."]}}